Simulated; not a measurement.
{"formula": "Sc8CP3Se3", "space_group": "R-3m", "property": "electric field gradients and quadrupole couplings", "method": {"name": "r²SCAN", "program": "dft", "known_error": "In our tests on 74 crystals, 83 quadrupole couplings of various elements lay typically 10% from the measured ones, and within 25% four times in five, though small ones can be far off."}, "notes": ["The gradients are for atoms at rest. Vzz is the tensor's principal value of largest size. A coupling is the size of eQVzz/h, for the isotope's tabulated quadrupole moment Q (Stone, IAEA, INDC(NDS)-0833, 2021). A site's number counts its element's sites in the structure's order."], "caution": "Some of these results are doubtful; see the notes after them.", "values": {"sites": {"Sc1": {"Vzz_1e21_V_per_m2": 0.5, "asymmetry": 0.0, "Vzz_axis": "along c", "isotope": "45Sc", "quadrupole_coupling_size_MHz": 2.64, "highest_NQR_line_MHz": 0.566}, "Sc2": {"Vzz_1e21_V_per_m2": 0.62, "asymmetry": 0.92, "Vzz_axis": "along c", "isotope": "45Sc", "quadrupole_coupling_size_MHz": 3.28, "highest_NQR_line_MHz": 0.639}, "C": {"Vzz_1e21_V_per_m2": 0.1, "asymmetry": 0.0}, "P": {"Vzz_1e21_V_per_m2": 0.73, "asymmetry": 0.82}, "Se": {"Vzz_1e21_V_per_m2": 1.93, "asymmetry": 0.09}}}, "structure": {"cell": {"a": 7.449, "c": 18.734}, "sites": [["Sc", "6c", 0, 0, 0.2587], ["Sc", "18h", 0.1506, 0.8494, 0.0695], ["C", "3a", 0, 0, 0], ["P", "9e", 0.5, 0, 0], ["Se", "9d", 0.5, 0, 0.5]], "relaxed_in": "r²SCAN", "starting_structure": "a calculated one from the Alexandria database"}, "ground_state": {"method": "r²SCAN", "program": "dft", "energy_above_hull_meV_per_atom": 53, "magnetic_order": "none"}, "notes_on_the_results": {"notes": ["At C, P and Se, a coarser mesh of k-points may change the gradient by up to a quarter, or by 0.04 × 10²¹ V/m² where it is small.", "Where the asymmetry is near 1, Vzz's sign and axis say little."]}, "run_times": {"this_property": ["r²SCAN single point with electric field gradients, 2 runs (15 atoms): 10 s (7×7×7 k-mesh) and 18 s (9×9×9 k-mesh) on 16 vCPUs (Intel Xeon)."]}}